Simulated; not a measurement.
{"formula": "Tb2Ti2O5S2", "space_group": "I4/mmm", "property": "surface energy and band edges", "of": {"face": "(0 0 1)", "termination": "S, with Tb at 0.88 Å beneath it as cut"}, "method": {"name": "r²SCAN on a slab, with HSE06 for the band edges that are marked so", "program": "our DFT code", "known_error": "In our tests on ten faces, ionisation energies were on average 0.4 eV off in HSE06 and 0.8 in r²SCAN, and up to 1.1 and 1.7 too low (MgO), and seven faces' affinities 0.3 and 0.4 eV off on average, and up to 0.9 and 1.2; the surface energy is untested."}, "notes": ["The cut breaks 14.0 Tb–S (2.97 Å) bonds per nm², for the two new faces together.", "The band edges leave out the 4f levels of Tb, which may really lie in the gap and set the ionisation energy or the affinity.", "The slab is bare and stoichiometric. A learned potential (PET-OMat) chose its cut and starting positions, from which r²SCAN relaxed it, with its middle held. A reconstruction may have been missed.", "The remaining notes are on the crystal's structure and ground state.", "Tb is calculated as trivalent, with its 4f electrons held in the core, so their moment and levels are left out. Its PAW file is pslibrary's, regenerated with an added f projector that was set by agreement with VASP.", "Tb's filled 4f level can really lie above the anions' bands, and narrow the gap greatly."], "values": {"surface_energy_J_per_m2": 0.35, "ionisation_energy_eV": 6.48, "electron_affinity_eV": 5.4, "ionisation_energy_hse06_eV": 6.83, "electron_affinity_hse06_eV": 4.94, "gap_at_face_eV": 1.08, "tensile_surface_stress_averaged_over_directions_N_per_m": 1.8, "outer_atoms_move_out_from_slab_middle_A": {"S": 0.04}}, "structure": {"cell": {"a": 3.778, "c": 22.951}, "sites": [["Tb", "4e", 0, 0, 0.3339], ["Ti", "4e", 0, 0, 0.0783], ["O", "2a", 0, 0, 0], ["O", "8g", 0, 0.5, 0.099], ["S", "4e", 0, 0, 0.2046]], "relaxed_in": "r²SCAN", "starting_structure": "a measured one from the Crystallography Open Database", "slab": {"atoms": 22, "thickness_A": 23.0, "surface_cell": {"a": 3.78, "b": 3.78, "gamma": 90.0}}}, "ground_state": {"method": "r²SCAN", "program": "our DFT code", "energy_above_hull_meV_per_atom": 0, "magnetic_order_without_4f_moments": "none"}, "notes_on_the_results": {"notes": ["The remaining notes are on the crystal's structure and ground state.", "At its size, the gap in r²SCAN is typically 20 to 40% too narrow, by our tests, and can be under half the real one."]}, "run_times": {"this_property": ["The learned potential PET-OMat, first guess at the structure, which DFT may not use (11 atoms): 7 s on 4 vCPUs (AMD EPYC).", "The learned potential PET-OMat, screening and relaxations of candidate slabs (at most 128 atoms, 12 faces): 4.4 min on 16 vCPUs (AMD EPYC).", "Our DFT code, r²SCAN relaxation in a fixed cell (11 atoms, 25 k-points, cell with vacuum, 4 steps): 13 s on 4 vCPUs (Intel Xeon).", "Our DFT code, r²SCAN relaxation in a fixed cell (22 atoms, 25 k-points, cell with vacuum, 2 steps): 8 s on 16 vCPUs (AMD EPYC).", "Our DFT code, r²SCAN single point, 5 runs: from 9 s (11 atoms, 25 k-points, cell with vacuum) to 29 s (22 atoms, 64 k-points, cell with vacuum) on 4 vCPUs (Intel Xeon), summing to 79 s.", "Our DFT code, r²SCAN single point with band energies (22 atoms, 64 k-points, bands at 23 k-points, cell with vacuum): 7 s on 16 vCPUs (AMD EPYC).", "Our DFT code, r²SCAN single point with band energies, 2 runs (11 atoms, bands at 1 k-point): 6 s (49 k-points) and 10 s (147 k-points) on 4 vCPUs (Intel Xeon).", "Our DFT code, HSE06 single point with band energies (11 atoms, 147 k-points, bands at 1 k-point): 69 s on 16 vCPUs (AMD EPYC).", "Our DFT code, HSE06 single point (11 atoms, 25 k-points, cell with vacuum): 14 s on 16 vCPUs (AMD EPYC).", "Together these used 1.7 vCPU-hours."]}}